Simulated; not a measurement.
{"formula": "TaMnRuSn", "space_group": "F-43m", "property": "lattice thermal conductivity", "of": {"temperature_K": 300}, "method": {"name": "the phonons' Boltzmann equation with three-phonon, four-phonon and isotope scattering, and wave-like tunnelling between branches, on forces from r²SCAN", "program": "The DFT code, phono3py 4.13 and FourPhonon 1.3, with our own scripts for the force constants", "known_error": "In our test of r²SCAN near 300 K on 44 crystals that are bonded in three dimensions, it lay typically 13% above single crystals' measured values and 50% above polycrystals', and one in ten was off by a factor of 2."}, "notes": ["The conductivity is a mean over directions, for the perfect lattice as it is at 0 K, whether or not that survives to this temperature.", "The force constants were fitted to the forces in 84 randomly displaced supercells, without the long-range forces of Born charges, for which the crystal's gap in r²SCAN is too narrow.", "The strongest bonds set the cubic forces' share, which says little of a loosely held atom.", "The carriers' medians are weighted by the heat that each mode carries, and that of the free path needn't be the product of the other two. These medians follow whichever modes still carry the heat, so more scattering can raise them.", "Branches are counted from the lowest at each wavevector.", "The phonons' mesh has 3,375 wavevectors, and a listed mode's share of the heat is that of all its equivalent wavevectors together. The modes nearest Γ also stand for the longer waves that the mesh misses, so their shares, and those of the lowest frequencies, depend on the mesh.", "The grains' walls are taken to scatter every phonon.", "The crystal is taken as perfectly ordered, and any mixing of its elements on one kind of site, as in a solid solution, would usually lower the conductivity, and greatly if their masses differ widely.", "Wavevectors q are in the reciprocal axes of the conventional cell.", "The values leave out spin–orbit coupling.", "The remaining notes are on the crystal's structure and ground state.", "In an intermetallic compound, boride, carbide or silicide of a transition metal, the gap in r²SCAN can be too wide as well as too narrow."], "structure": {"cell": {"a": 6.237}, "sites": [["Ta", "4a", 0, 0, 0], ["Mn", "4c", 0.25, 0.25, 0.25], ["Ru", "4d", 0.75, 0.75, 0.75], ["Sn", "4b", 0.5, 0.5, 0.5]], "relaxed_in": "r²SCAN", "starting_structure": "a calculated one from the Open Quantum Materials Database"}, "values": {"conductivity_W_per_m_K": 19, "isotopically_pure_conductivity_W_per_m_K": 20, "conductivity_in_100_nm_grains_W_per_m_K": 12, "frequency_below_which_heat_is_carried_in_100_nm_grains_cm-1": {"50%": 111, "90%": 209}, "percent_of_heat_by_the_lowest_three_branches_in_100_nm_grains": 64, "lattice_thermal_diffusivity_mm2_per_s": 7.4, "isochoric_heat_capacity_MJ_per_m3_K": 2.55, "heat_carriers": {"median_free_path_nm": 42, "median_speed_km_per_s": 2.6, "median_lifetime_ps": 14, "percent_of_heat_capacity_that_carries_half_the_heat": 3.1}, "frequency_below_which_heat_is_carried_cm-1": {"50%": 94, "90%": 190}, "percent_of_heat_by_frequency_cm-1": {"0 to 25": 6, "25 to 50": 17, "50 to 75": 14, "75 to 100": 19, "100 to 125": 14, "125 to 150": 6, "150 to 175": 9, "175 to 200": 5, "200 to 225": 6, "over 225": 3}, "percent_of_heat_by_branch": {"1": 23, "2": 23, "3": 28, "4": 2, "5": 6, "6": 8, "7 to 12": 10}, "modes_that_carry_the_most_heat": [{"branch": 3, "at": "q = (1/15, 1/15, 1/15)", "equivalent_wavevectors": 8, "frequency_cm-1": 35, "speed_km_per_s": 5.6, "lifetime_ps": 93, "percent_of_heat": 4.5}, {"branch": 3, "at": "q = (2/15, 0, 0)", "equivalent_wavevectors": 6, "frequency_cm-1": 40, "speed_km_per_s": 5.5, "lifetime_ps": 100, "percent_of_heat": 3.4}, {"branch": 3, "at": "q = (1/5, 1/15, 1/15)", "equivalent_wavevectors": 24, "frequency_cm-1": 66, "speed_km_per_s": 5.3, "lifetime_ps": 31, "percent_of_heat": 2.8}, {"branch": 2, "at": "q = (1/15, 1/15, 1/15)", "equivalent_wavevectors": 8, "frequency_cm-1": 20, "speed_km_per_s": 3.1, "lifetime_ps": 150, "percent_of_heat": 2.2}, {"branch": 1, "at": "q = (1/15, 1/15, 1/15)", "equivalent_wavevectors": 8, "frequency_cm-1": 20, "speed_km_per_s": 3.1, "lifetime_ps": 150, "percent_of_heat": 2.2}, {"branch": 3, "at": "q = (2/15, 2/15, 0)", "equivalent_wavevectors": 12, "frequency_cm-1": 57, "speed_km_per_s": 5.4, "lifetime_ps": 38, "percent_of_heat": 2.0}, {"branch": 1, "at": "q = (1/5, 1/15, 1/15)", "equivalent_wavevectors": 24, "frequency_cm-1": 37, "speed_km_per_s": 3.0, "lifetime_ps": 52, "percent_of_heat": 1.6}, {"branch": 3, "at": "q = (1/3, 1/5, 1/15)", "equivalent_wavevectors": 48, "frequency_cm-1": 112, "speed_km_per_s": 4.5, "lifetime_ps": 13, "percent_of_heat": 1.5}], "heat_capacity_weighted_anharmonic_linewidth_percent_of_frequency": 0.42, "cubic_forces_at_classical_thermal_displacements_percent_of_harmonic": 11, "four_phonon_percent_of_heat_carrying_phonons_scattering": 4, "tunnelling_percent_of_conductivity": 0}, "ground_state": {"method": "r²SCAN", "program": "dft", "energy_above_hull_meV_per_atom": 93, "magnetic_order": "none"}, "notes_on_the_results": {"notes": ["The conductivity would be 4% higher without four-phonon scattering, and 4% lower in the relaxation-time approximation.", "Our own correction for the longest sound waves, which phono3py's mesh samples poorly, gives 7% of the conductivity.", "By the fitted force constants, the lowest optical mode at Γ is 153 cm⁻¹, with 60% of its kinetic energy on Ta, 21% on Sn and 12% on Ru; and the lowest mode of the waves that double the cell, at L, is 112 cm⁻¹, moving the atoms mostly across the wavevector, with 71% of its kinetic energy on Ta, 17% on Ru and 12% on Sn. A mode can be low because its atoms are heavy, so these shares needn't show which atom is held most loosely.", "A separate calculation of its harmonic spectrum, by frozen waves, found no imaginary mode at its own wavevectors."]}, "run_times": {"this_property": ["Drawing of randomly displaced supercells: 1 s on 4 vCPUs (AMD EPYC).", "r²SCAN single point, 80 runs: from 8 s (16 atoms, 96 k-points) to 74 s (32 atoms, 90 k-points) on 16 vCPUs, summing to 28 min.", "r²SCAN single point, 8 runs (16 atoms): from 17 s (4×4×4 k-mesh) to 24 s (72 k-points) on 4 vCPUs, summing to 2.7 min.", "phono3py and FourPhonon, phonon Boltzmann transport with three-phonon scattering and randomly sampled four-phonon processes, after a fit of force constants to given forces (4 atoms, 3,375 three-phonon q-points): 93 s on 16 vCPUs (Intel Xeon).", "Together these used 8.1 vCPU-hours."]}}